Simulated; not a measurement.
{"formula": "GdAs", "space_group": "Fm-3m", "property": "magnetic moments under pressure", "method": {"name": "r²SCAN+rVV10, from cells of slightly less and more volume with the shape and atoms relaxed, at 0 K", "program": "dft", "known_error": "In our tests of r²SCAN on three strongly magnetic metals, the net moment's fall with pressure was within 12% of the measured one in two of them, but three times too small in YFe₂, and in 29 crystals whose d ln m/d ln V was 1 or more, another meta-GGA found no magnetic order in half, and typically differed by a factor of two in the rest."}, "caution": "The crystal's structure or ground state is in some doubt; see the notes after the results.", "structure": {"cell": {"a": 5.862}, "sites": [["Gd", "4a", 0, 0, 0], ["As", "4b", 0.5, 0.5, 0.5]], "relaxed_in": "r²SCAN+rVV10", "starting_structure": "a measured one from the Crystallography Open Database"}, "values": {"log_moment_slope_with_log_volume": 0.02, "hydrostatic_bulk_modulus_GPa": 80.1}, "ground_state": {"method": "r²SCAN+rVV10", "program": "dft", "energy_above_hull_meV_per_atom": 0, "magnetic_order": "antiferromagnetic", "kind_of_order_is_decided_in_this_method": false}, "notes_on_the_results": {"notes": ["With 2% less and more volume (steps of 0.02 in ln V), and the shape and atoms relaxed, in the same magnetic order, the pressure changes by +1.66 and −1.54 GPa, which is a bulk modulus of 80.1 GPa.", "The integral of the spin density's size, which is 3.61 μB per atom, changes by −0.03% when squeezed and by +0.03% when stretched, so d ln m/d ln V is 0.02.", "The remaining notes are on the crystal's structure and ground state.", "The magnetic order is undecided, since the lowest states are too close to rank with confidence.", "r²SCAN+rVV10 can choose the wrong magnetic order in a metal."]}, "run_times": {"this_property": ["r²SCAN+rVV10 relaxation in a fixed cell, 5 runs (4 atoms, 2,048 k-points, spin-polarised, 1 step): 11 to 17 s each on 16 vCPUs (AMD EPYC), summing to 67 s."]}}